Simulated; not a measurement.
{"formula": "TaVW", "space_group": "Imma", "property": "orbital make-up of the electronic states", "method": {"name": "r²SCAN, with Löwdin's projections of the states", "program": "our DFT code", "known_error": "In our tests on 61 crystals, our DFT code and VASP agreed within 0.05 eV on a centre and 1 point on a share nine times in ten, but another choice of orbitals often changes a share by 10 to 60% of itself, and typically moves a centre by 0.1 eV, or by 0.3 for an early metal's d and 0.7 for a metal's p."}, "notes": ["Our DFT code projects the states on free atoms' orbitals, made orthogonal by Löwdin's method, and our own script averages over energy, so counts and shares are approximate.", "A shell's centre is the mean energy of the middle 80% of its filled states, over all its element's atoms, and its marks are the means around their 10% and 90% points. Its count includes its share of the bonds, so a formally empty shell has one too.", "Energies are from the Fermi level, and states are counted down to −17 eV. A shell may have gaps between its marks, so its centre is a mean and needn't be a level. Weight in a distant band can pull a mark far out, and the centre too.", "Densities of states are of both spins, and are converged to about 5%, except beside narrow peaks and in dips. Those at the Fermi level are averaged over about 0.1 eV, so beside a steep edge they take in its tail.", "The rest of the states lies in shells that aren't named, such as most elements' outer s, or in no orbital, as between the atoms. Most metals' empty p shells aren't projected on, so their neighbours' counts and shares take in part of that weight.", "These states are calculated without spin–orbit coupling, which would split Ta 5d and W 5d."], "values": {"filled_shells": {"Ta 5d": {"electrons_per_atom": 3.9, "centre_eV": -2.11, "lower_mark_eV": -4.3, "upper_mark_eV": -0.9}, "V 3d": {"electrons_per_atom": 3.9, "centre_eV": -1.81, "lower_mark_eV": -4.0, "upper_mark_eV": -0.7}, "W 5d": {"electrons_per_atom": 5.1, "centre_eV": -2.65, "lower_mark_eV": -4.6, "upper_mark_eV": -1.2}}, "states_at_the_fermi_level_per_eV_per_atom": 0.44, "mean_states_per_eV_per_atom_in_ranges_from_the_fermi_level": {"−1.5 to 0 eV": 1.06, "−0.3 to 0 eV": 0.38, "0 to 0.3 eV": 0.48, "0 to 1.5 eV": 0.95}, "shares_at_the_fermi_level_percent": {"V 3d": 47, "W 5d": 22, "Ta 5d": 21, "the rest": 10}, "states_at_the_fermi_level_per_eV_per_atom_of_its_element": {"Ta 5d": 0.28, "V 3d": 0.62, "W 5d": 0.29}}, "structure": {"cell": {"a": 5.106, "b": 5.2, "c": 7.267}, "sites": [["Ta", "4e", 0, 0.25, 0.6249], ["V", "4c", 0.25, 0.25, 0.25], ["W", "4a", 0, 0, 0]], "relaxed_in": "r²SCAN", "starting_structure": "a calculated one, made by putting other elements into a structure from the Materials Project or the Crystallography Open Database and relaxing it with the learned potential PET-OMat"}, "ground_state": {"method": "r²SCAN", "program": "our DFT code", "energy_above_hull_meV_per_atom": 12, "magnetic_order": "none"}, "notes_on_the_results": {"notes": ["Within 1.5 eV of the Fermi level the density of states, per eV and atom and averaged over about 0.1 eV, is highest (2.08) at −1.35 eV. It stays above half of that from −2.33 to −0.73 eV, which reaches beyond those 1.5 eV. Within 1.5 eV of the Fermi level it is lowest (0.23) at −0.45 eV."]}, "run_times": {"this_property": ["Our DFT code, r²SCAN single point with density of states (6 atoms, 9×9×9 k-mesh, 16×16×16 k-mesh for the density of states): 25 s on 16 vCPUs (AMD EPYC)."]}}